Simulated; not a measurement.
{"formula": "Ag7Se2S2", "space_group": "Cm", "property": "relaxed structure and formation energy", "method": {"name": "r²SCAN", "program": "dft", "known_error": "On compounds other than oxides and halides in our tests, it missed measured formation enthalpies by 0.06 eV per atom and volumes by 1.6% on average. Its competing phases and elements may have used any of our builds. Put on one zero, their energies agreed within 0.13 meV per atom in nine of ten, but about one magnetic run in fifty ended in another state."}, "notes": ["A learned potential took the relaxation's first steps, and DFT finished it. No distortion of lower symmetry was looked for, except any that an order of spins or orbitals brings, so the crystal may be unstable against one.", "The hull is built from a list of measured and predicted phases of these elements, in the same method. Most of those were relaxed by a learned potential and then loosely by DFT, which in a few left the potential's cell as it was.", "In our tests the cohesive energies of 22 transition metals missed by 0.4 eV per atom on average, and a compound carries its elements' errors in proportion.", "The states at the Fermi level are averaged over about 0.1 eV.", "A label such as Ag1 counts that element's sites, in the structure's order.", "The formation energy is relative to fcc Ag, trigonal Se and orthorhombic S₈.", "Our list of phases has no other structure of this formula, so none was compared."], "values": {"formation_energy_eV_per_atom": -0.094, "energy_above_hull_meV_per_atom": 31, "cohesive_energy_eV_per_atom": 2.92, "band_gap_eV": 0.0, "states_at_fermi_level_per_eV_per_atom": 0.39, "unenhanced_sommerfeld_coefficient_mJ_per_K2_per_mol_of_atoms": 0.92, "density_g_per_cm3": 6.97, "volume_Å3_per_atom": 21.16, "magnetic_order": "none", "dimensions_of_bonding": 3, "is_polar": true, "nearest_neighbours_Å": {"Ag–S": 2.49, "Ag–Se": 2.6}, "neighbours": {"Ag1": "2 S at 2.52 Å, 1 Se at 2.66 Å and 6 Ag at 2.90 to 3.12 Å", "Ag2": "2 Se at 2.65 and 2.66 Å (150° apart), 6 Ag at 2.93 to 3.12 Å and 2 S at 3.13 Å", "Ag3": "2 S at 2.52 Å, 2 Se at 2.62 and 3.15 Å and 2 Ag at 2.95 Å [AgS₂Se₂, with angles of 88, 92, 101 and 130°]", "Ag4": "1 S at 2.49 Å, 2 Se at 2.60 and 2.77 Å and 5 Ag at 2.90 to 3.25 Å", "Ag5": "2 S at 2.55 and 2.62 Å, 2 Se at 2.73 and 2.86 Å and 5 Ag at 2.93 to 3.37 Å", "Se1": "6 Ag at 2.60 to 2.86 Å", "Se2": "7 Ag (6 at 2.65 to 2.77 and 1 at 3.15 Å)", "S": "6 Ag (5 at 2.49 to 2.62 and 1 at 3.13 Å)"}, "lowest_mixture_of_other_formulas": [{"formula": "Ag2Se", "space_group": "P2_12_12_1", "share_of_atoms": 0.545, "formation_energy_eV_per_atom": -0.132, "structure_is_from": "the Materials Project"}, {"formula": "Ag2S", "space_group": "Cmcm", "share_of_atoms": 0.364, "formation_energy_eV_per_atom": -0.125, "structure_is_from": "the Materials Project"}, {"formula": "AgS2", "space_group": "Pa-3", "share_of_atoms": 0.091, "formation_energy_eV_per_atom": -0.08, "structure_is_by_analogy": true}], "energy_above_that_mixture_meV_per_atom": 31}, "structure": {"cell": {"a": 9.12, "b": 8.394, "c": 6.08, "beta": 90.51}, "sites": [["Ag", "2a", 0, 0, 0], ["Ag", "2a", 0.0668, 0, 0.5039], ["Ag", "2a", 0.4928, 0, 0.0877], ["Ag", "4b", 0.2323, 0.1938, 0.1875], ["Ag", "4b", 0.3285, 0.3029, 0.6757], ["Se", "2a", 0.3567, 0, 0.4657], ["Se", "2a", 0.8026, 0, 0.3202], ["S", "4b", 0.0809, 0.2691, 0.8607]], "relaxed_in": "r²SCAN", "before_relaxation": {"source": "a calculated one from the Alexandria database", "space_group": "Cm", "cell": {"a": 9.113, "b": 8.487, "c": 6.154, "beta": 91.32}, "sites": [["Ag", "2a", 0, 0, 0], ["Ag", "2a", 0.0715, 0, 0.5145], ["Ag", "2a", 0.4981, 0, 0.0963], ["Ag", "4b", 0.2339, 0.1928, 0.195], ["Ag", "4b", 0.3236, 0.3017, 0.6736], ["Se", "2a", 0.3631, 0, 0.4731], ["Se", "2a", 0.8069, 0, 0.3231], ["S", "4b", 0.0806, 0.2692, 0.868]]}}, "notes_on_the_results": {"notes": ["Through its 1 to 2 Se and 1 to 2 S, each Ag shares edges with 1 to 5 Ag, and corners with 11 to 17 Ag (Ag–S/Se–Ag 68 to 178°).", "The relaxed crystal is itself among the listed phases, one from Alexandria.", "No lower state came from starting with parallel spins."]}, "run_times": {"relaxation_and_ground_state": ["The learned potential PET-MAD, first guess at the structure, which DFT may not use (11 atoms): 11 s on 4 vCPUs (AMD EPYC).", "r²SCAN single point, 2 runs (11 atoms): 21 s (36 k-points, spin-polarised) and 22 s (144 k-points, light settings) on 4 vCPUs (AMD EPYC).", "r²SCAN single point, 3 runs (11 atoms): from 12 s (144 k-points, spin-polarised, light settings) to 54 s (384 k-points) on 16 vCPUs, summing to 80 s.", "r²SCAN relaxation (11 atoms, 180 k-points, 7 steps): 31 s on 16 vCPUs (AMD EPYC).", "r²SCAN single point with band energies (11 atoms, 200 k-points, bands at 266 k-points): 28 s on 16 vCPUs (AMD EPYC).", "Together these used 41 vCPU-minutes."]}}